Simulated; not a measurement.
{"series": "Ions by the loss of NMe2 from TiFₙ(NMe2)2, in the gas", "what_changes": "the number of F ligands, n", "about": "These values are gathered from the members' own records, and the series may have further members that aren't given here. A pair of members is compared in the methods that have both. The methods disagree on it if two put it in opposite orders, each by more than any stated margin, and it's otherwise too close to tell if one is within that margin. Signs are counted likewise. A percentage is null where the mean size is within the margin. Agreement between methods doesn't show that they're right.", "quantities": [{"quantity": "the threshold at 0 K of dissociative attachment, with the electron on what is lost, in eV", "methods_and_checks": ["A threshold is the least energy that an electron has to bring for the parts at rest, with no barrier or resonance calculated, and a negative one means that the step gives out energy. Single points in PySCF, in a triple-zeta basis with diffuse functions (quadruple zeta for CCSD(T)), on ωB97X-D3(BJ) structures, with a shared spin–orbit shift and, unless the value is vertical, zero-point energy. A member may never have been made. Each ion has the lowest form that any start reached. Other isomers weren't searched for, and may lie lower. Thresholds of attachment aren't checked against measurements."], "members": [{"member": "e⁻ + Ti(NMe2)2 → Ti(NMe2) + NMe2⁻", "note": "The doublet of Ti(NMe2) lies too close to its quartet to be sure of its spin.", "ωB97M-V": 2.99, "PBE0-D3(BJ)": 3.03, "r²SCAN-D4": 3.08, "B2GP-PLYP-D3(BJ)": 3.16, "CCSD(T)": 3.29}, {"member": "e⁻ + TiF2(NMe2)2 → TiF2(NMe2) + NMe2⁻", "ωB97M-V": 2.54, "PBE0-D3(BJ)": 2.64, "r²SCAN-D4": 2.78, "B2GP-PLYP-D3(BJ)": 2.87}], "agreement": {"margin": 0.05, "all methods": {"on_each_member's_sign": {"agree": 2, "disagree": 0}, "on_each_pair's_order": {"agree": 1, "disagree": 0}}, "PBE0-D3(BJ) against ωB97M-V": {"on_each_member's_sign": {"agree": 2, "disagree": 0}, "on_each_pair's_order": {"agree": 1, "disagree": 0}, "mean_difference": 0.07, "mean_absolute_difference_as_percent_of_the_mean_size": 2.5, "mean_absolute_difference_in_changes_between_members_as_percent_of_their_mean_size": 13.3}, "r²SCAN-D4 against ωB97M-V": {"on_each_member's_sign": {"agree": 2, "disagree": 0}, "on_each_pair's_order": {"agree": 1, "disagree": 0}, "mean_difference": 0.165, "mean_absolute_difference_as_percent_of_the_mean_size": 6.0, "mean_absolute_difference_in_changes_between_members_as_percent_of_their_mean_size": 33.3}, "B2GP-PLYP-D3(BJ) against ωB97M-V": {"on_each_member's_sign": {"agree": 2, "disagree": 0}, "on_each_pair's_order": {"agree": 1, "disagree": 0}, "mean_difference": 0.25, "mean_absolute_difference_as_percent_of_the_mean_size": 9.0, "mean_absolute_difference_in_changes_between_members_as_percent_of_their_mean_size": 35.6}}}, {"quantity": "the threshold at 0 K of dissociative ionisation, in eV", "methods_and_checks": ["A threshold is the least energy that an electron has to bring for the parts at rest, with no barrier or resonance calculated, and a negative one means that the step gives out energy. Single points in PySCF, in a triple-zeta basis with diffuse functions (quadruple zeta for CCSD(T)), on ωB97X-D3(BJ) structures, with a shared spin–orbit shift and, unless the value is vertical, zero-point energy. A member may never have been made. Each ion has the lowest form that any start reached. Other isomers weren't searched for, and may lie lower. The check that follows covers only the members that are marked as within it. On 16 measured thresholds of dissociative ionisation (of halomethanes, three hydrides and three carbonyls), ωB97M-V is off by a mean of 0.25 eV (2.1%), which passes the limit of 3% that was set beforehand, as do its trends."], "members": [{"member": "e⁻ + Ti(NMe2)2 → Ti(NMe2)⁺ + NMe2 + 2 e⁻", "note": "ωB97M-V is 0.45 eV from CCSD(T) for this value, so the main value is unsure. In B2GP-PLYP-D3(BJ), Ti(NMe2)⁺ slid away from the electronic state that it started in.", "ωB97M-V": 9.26, "PBE0-D3(BJ)": 9.32, "r²SCAN-D4": 9.34, "B2GP-PLYP-D3(BJ)": 9.51, "CCSD(T)": 9.72}, {"member": "e⁻ + TiF2(NMe2)2 → TiF2(NMe2)⁺ + NMe2 + 2 e⁻", "ωB97M-V": 10.6, "PBE0-D3(BJ)": 10.52, "r²SCAN-D4": 10.45, "B2GP-PLYP-D3(BJ)": 10.66}], "agreement": {"margin": 0.05, "all methods": {"on_each_member's_sign": {"agree": 2, "disagree": 0}, "on_each_pair's_order": {"agree": 1, "disagree": 0}}, "PBE0-D3(BJ) against ωB97M-V": {"on_each_member's_sign": {"agree": 2, "disagree": 0}, "on_each_pair's_order": {"agree": 1, "disagree": 0}, "mean_difference": -0.01, "mean_absolute_difference_as_percent_of_the_mean_size": 0.7, "mean_absolute_difference_in_changes_between_members_as_percent_of_their_mean_size": 10.4}, "r²SCAN-D4 against ωB97M-V": {"on_each_member's_sign": {"agree": 2, "disagree": 0}, "on_each_pair's_order": {"agree": 1, "disagree": 0}, "mean_difference": -0.035, "mean_absolute_difference_as_percent_of_the_mean_size": 1.2, "mean_absolute_difference_in_changes_between_members_as_percent_of_their_mean_size": 17.2}, "B2GP-PLYP-D3(BJ) against ωB97M-V": {"on_each_member's_sign": {"agree": 2, "disagree": 0}, "on_each_pair's_order": {"agree": 1, "disagree": 0}, "mean_difference": 0.155, "mean_absolute_difference_as_percent_of_the_mean_size": 1.6, "mean_absolute_difference_in_changes_between_members_as_percent_of_their_mean_size": 14.2}}}, {"quantity": "the threshold at 0 K of dissociative attachment, with the electron on what remains, in eV", "methods_and_checks": ["A threshold is the least energy that an electron has to bring for the parts at rest, with no barrier or resonance calculated, and a negative one means that the step gives out energy. Single points in PySCF, in a triple-zeta basis with diffuse functions (quadruple zeta for CCSD(T)), on ωB97X-D3(BJ) structures, with a shared spin–orbit shift and, unless the value is vertical, zero-point energy. A member may never have been made. Each ion has the lowest form that any start reached. Other isomers weren't searched for, and may lie lower. Thresholds of attachment aren't checked against measurements."], "members": [{"member": "e⁻ + Ti(NMe2)2 → Ti(NMe2)⁻ + NMe2", "ωB97M-V": 2.69, "PBE0-D3(BJ)": 2.86, "r²SCAN-D4": 3.0, "B2GP-PLYP-D3(BJ)": 2.93, "CCSD(T)": 2.94}, {"member": "e⁻ + TiF2(NMe2)2 → TiF2(NMe2)⁻ + NMe2", "note": "The methods disagree on the spin of TiF2(NMe2)⁻: in CCSD(T) the singlet, at the neutral's structure, is 0.12 eV below the relaxed triplet that is given, in electronic energy. The singlet of TiF2(NMe2)⁻ lies too close to its triplet to be sure of its spin.", "ωB97M-V": 2.5, "PBE0-D3(BJ)": 2.53, "r²SCAN-D4": 2.83, "B2GP-PLYP-D3(BJ)": 2.9}], "agreement": {"margin": 0.05, "all methods": {"on_each_member's_sign": {"agree": 2, "disagree": 0}, "on_each_pair's_order": {"agree": 0, "disagree": 0, "too_close_to_tell": 1}}, "PBE0-D3(BJ) against ωB97M-V": {"on_each_member's_sign": {"agree": 2, "disagree": 0}, "on_each_pair's_order": {"agree": 1, "disagree": 0}, "mean_difference": 0.1, "mean_absolute_difference_as_percent_of_the_mean_size": 3.9, "mean_absolute_difference_in_changes_between_members_as_percent_of_their_mean_size": 73.7}, "r²SCAN-D4 against ωB97M-V": {"on_each_member's_sign": {"agree": 2, "disagree": 0}, "on_each_pair's_order": {"agree": 1, "disagree": 0}, "mean_difference": 0.32, "mean_absolute_difference_as_percent_of_the_mean_size": 12.3, "mean_absolute_difference_in_changes_between_members_as_percent_of_their_mean_size": 10.5}, "B2GP-PLYP-D3(BJ) against ωB97M-V": {"on_each_member's_sign": {"agree": 2, "disagree": 0}, "on_each_pair's_order": {"agree": 0, "disagree": 0, "too_close_to_tell": 1}, "mean_difference": 0.32, "mean_absolute_difference_as_percent_of_the_mean_size": 12.3, "mean_absolute_difference_in_changes_between_members_as_percent_of_their_mean_size": 84.2}}}]}